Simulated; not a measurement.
{"formula": "Mg2CdZn2Te5", "space_group": "I-4m2", "property": "lattice thermal conductivity", "of": {"temperature_K": 600}, "method": {"name": "the phonons' Boltzmann equation with three-phonon, four-phonon and isotope scattering, and wave-like tunnelling between branches, on forces from r²SCAN+rVV10", "program": "The DFT code, phono3py 4.13 and FourPhonon 1.3, with our own scripts for the force constants", "known_error": "In our tests near 300 K, some in PBEsol, crystals that were too anharmonic for this method or had imaginary modes came out at 0.3 to 4 times the measured value."}, "notes": ["Mg and Cd are ordered here on sites with like surroundings, over which a real sample may mix them at random. The conductivity is the ordered model's. Scattering by disorder is left out, so the disordered alloy's may be several times lower, above all where it mixes unlike masses.", "An element's sites are numbered in the order in which the structure lists them.", "Wavevectors q are in the reciprocal axes of the conventional cell.", "The values leave out spin–orbit coupling.", "The remaining notes are on the crystal's structure and ground state.", "The gap in r²SCAN+rVV10 is typically 20 to 30% too narrow, by our tests.", "With spin–orbit coupling a gap in r²SCAN+rVV10 is usually too narrow, so it needn't be nearer the real one than the gap without."], "caution": "Some of these results are doubtful; see the notes after them.", "values": {"conductivity_W_per_m_K": null}, "structure": {"cell": {"a": 4.446, "c": 31.845}, "sites": [["Mg", "4e", 0, 0, 0.1979], ["Cd", "2a", 0, 0, 0], ["Zn", "4e", 0, 0, 0.4005], ["Te", "2c", 0, 0.5, 0.25], ["Te", "4f", 0, 0.5, 0.0538], ["Te", "4f", 0, 0.5, 0.6456]], "relaxed_in": "r²SCAN+rVV10", "starting_structure": "a calculated one, made by putting other elements into a structure from the Materials Project or the Crystallography Open Database and relaxing it with the learned potential PET-OMat"}, "ground_state": {"method": "r²SCAN+rVV10", "program": "dft", "energy_above_hull_meV_per_atom": 15, "magnetic_order": "none"}, "notes_on_the_results": {"notes": ["The conductivity isn't settled, since in displacements as large as thermal motion's at 600 K the cubic forces are 31.9% of the harmonic ones, and we trust force constants of the lattice at rest only up to 30%. Its phonons' widths are on average 3.6% of their frequencies. The fitted force constants give no imaginary phonon.", "The solution itself came to 2.43 W/(m K), as a mean over directions. That and the figures below may be far off, and count as no values. In our tests, crystals that were too anharmonic mostly came out at 0.4 to 0.9 times their measured conductivities, but CuI at 4 times. The force constants were fitted to the forces in 128 randomly displaced supercells, with Born charges found by perturbation theory with r²SCAN.", "By direction, the solution came to 2.77 W/(m K) in the plane of a and b, and 1.74 along c.", "The heat capacity is 1.30 MJ/(m³ K). In displacements as large as classical thermal motion's, the cubic forces are 32% of the harmonic ones. The strongest bonds set that figure, which says little of a loosely held atom. Over all the modes, most of which carry little heat, the phonons' widths are on average 3.6% of their frequencies, and would be 1.4% without four-phonon scattering. Four-phonon collisions make 32% of the scattering of those that carry the heat.", "Half of the heat is carried by phonons below 29 cm⁻¹, and nine tenths below 77, in a spectrum that reaches 302 and whose widest gap runs from 188 to 239. Half is carried by free paths of over 34 nm, in modes that hold 1.2% of the heat capacity. Half is carried by phonons that are faster than 1.8 km/s, and half by those that live longer than 28 ps. These medians follow whichever modes still carry the heat, so more scattering can raise them.", "By frequency, in steps of 10 cm⁻¹ from zero, the shares of the heat are 4, 22, 26, 11, 9, 8, 7, 3, 3 and 3%, with 4% above 100. By branch, counted from the lowest at each wavevector, the first 6 carry 21, 21, 17, 6, 5 and 3%, and the other 24 together 27%.", "These are the 8 modes with the largest shares of the heat on this mesh of 1,014 wavevectors, each with its number of equivalent wavevectors, its frequency, speed and lifetime, and their joint share: branch 3 at q = (1/13, 0, 1/3), ×8, 26 cm⁻¹, 3.4 km/s, 41 ps, 3.8%; branch 3 at q = (1/13, 0, 0), ×4, 22 cm⁻¹, 3.6 km/s, 53 ps, 3.4%; branch 2 at q = (1/13, 0, 1/3), ×8, 12 cm⁻¹, 1.8 km/s, 130 ps, 3.2%; branch 2 at q = (1/13, 0, 0), ×4, 13 cm⁻¹, 2.2 km/s, 94 ps, 2.2%; branch 3 at q = (0, 0, 1/3), ×2, 12 cm⁻¹, 3.5 km/s, 150 ps, 2.2%; branch 1 at q = (1/13, 1/13, 1/3), ×8, 14 cm⁻¹, 1.8 km/s, 85 ps, 1.9%; branch 1 at q = (1/13, 0, 1/3), ×8, 10 cm⁻¹, 1.6 km/s, 88 ps, 1.8%; branch 1 at q = (0, 0, 1/3), ×2, 7 cm⁻¹, 2.1 km/s, 330 ps, 1.7%. The modes nearest Γ also stand for the longer waves that the mesh misses, so their shares, and those of the lowest frequencies, depend on the mesh. The four-phonon rates are sampled at random, so the lifetime and share of a mode that is scattered mostly that way can be far off.", "It would be 60% higher without four-phonon scattering, 1% higher with one isotope of each element, and 1% lower by relaxation times, which treat every collision as resisting the flow. Tunnelling between modes gives 6% of it, or 0.14 W/(m K), which is left out of the shares of the heat above. Our own correction for the longest sound waves, which phono3py's mesh samples poorly, gives 9% of the conductivity. In grains of 100 nm, whose walls scatter every phonon, it is 1.60 W/(m K), or 66% as much. Of the heat in those grains, tunnelling aside, half is carried below 42 cm⁻¹ and nine tenths below 89, and the lowest three branches carry 42%. With the bulk crystal's tunnelling, the conductivity within such a grain is 1.91 W/(m K) along a, 1.91 along b and 0.98 along c. Tunnelling isn't calculated again for the mean values without four-phonon scattering, with one isotope of each element and in grains, but is held at 0.14 W/(m K).", "By the fitted force constants, the lowest optical mode at Γ is 33 cm⁻¹, moving the atoms mostly perpendicular to c, with 60% of its kinetic energy on Te (34% on Te2 and 26% on Te3), 20% on Zn and 18% on Cd; and the lowest mode of the waves that double the cell, at the zone-boundary point q = (0, 0, 1), is 19 cm⁻¹, moving the atoms mostly perpendicular to c, with 60% of its kinetic energy on Te (36% on Te2 and 22% on Te3), 23% on Cd and 16% on Zn. Under 40 cm⁻¹ the fit can be off by tens of cm⁻¹, and can hide a weak instability.", "A separate calculation of its harmonic spectrum, by frozen waves, found no imaginary mode at its own wavevectors."]}, "run_times": {"this_property": ["Drawing of randomly displaced supercells: 2 s on 4 vCPUs (AMD EPYC).", "r²SCAN+rVV10 single point, 114 runs: from 8 s (40 atoms, 4 k-points) to 48 s (50 atoms, 18 k-points) on 16 vCPUs (AMD EPYC), summing to 26 min.", "r²SCAN+rVV10 single point, 18 runs (30 atoms, 6 k-points): 16 to 26 s each on 4 vCPUs (AMD EPYC), summing to 6.5 min.", "r²SCAN DFPT permittivity and Born charges with their ground state (10 atoms, 49 k-points, 200-point k-mesh for the density and further k-points of its own for the field's response): 44 s on 16 vCPUs (AMD EPYC).", "phono3py and FourPhonon, phonon Boltzmann transport with three-phonon scattering and randomly sampled four-phonon processes, after a fit of force constants to given forces (10 atoms, 1,014 three-phonon q-points): 3.6 min on 16 vCPUs (AMD EPYC).", "Together these used 8.5 vCPU-hours."]}}